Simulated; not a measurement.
{"formula": "EuY3", "space_group": "Imm2", "property": "relaxed structure and formation energy", "method": {"name": "r²SCAN", "program": "dft", "known_error": "On alloys and other crystals with few anions or none in our tests, it missed measured formation enthalpies by 0.05 eV per atom and volumes by 1.5% on average. Its competing phases and elements may have used any of our builds. Put on one zero, their energies agreed within 0.13 meV per atom in nine of ten, but about one magnetic run in fifty ended in another state."}, "notes": ["A learned potential took the relaxation's first steps, and DFT finished it. No distortion of lower symmetry was looked for, except any that an order of spins or orbitals brings, so the crystal may be unstable against one.", "The hull is built from a list of measured and predicted phases of these elements, in the same method. Most of those were relaxed by a learned potential and then loosely by DFT, which in a few left the potential's cell as it was.", "In our tests the cohesive energies of 22 transition metals missed by 0.4 eV per atom on average, and a compound carries its elements' errors in proportion.", "The states at the Fermi level are averaged over about 0.1 eV.", "A label such as Y1 counts that element's sites, in the structure's order.", "r²SCAN puts Eu's filled 4f levels too high, which narrows the gap of a compound of divalent Eu or closes it, and its volume can be 5% too small.", "r²SCAN can give a metal moments that are too large, or that the real one lacks, and can choose the wrong order."], "caution": "Some of these results are doubtful; see the notes after them.", "structure": {"cell": {"a": 3.687, "b": 11.792, "c": 6.419}, "sites": [["Eu", "2a", 0, 0, 0], ["Y", "2b", 0, 0.5, -0.0009], ["Y", "4d", 0, 0.2484, 0.3322]], "relaxed_in": "r²SCAN", "before_relaxation": {"source": "a calculated one from the Alexandria database", "space_group": "Imm2", "cell": {"a": 3.667, "b": 11.687, "c": 6.366}, "sites": [["Eu", "2a", 0, 0, 0], ["Y", "2b", 0, 0.5, 0.0006], ["Y", "4d", 0, 0.2458, 0.3364]]}}, "values": {"formation_energy_eV_per_atom": 0.026, "energy_above_hull_meV_per_atom": 26, "cohesive_energy_eV_per_atom": 3.61, "band_gap_eV": 0.0, "states_at_fermi_level_per_eV_per_atom": 0.66, "unenhanced_sommerfeld_coefficient_mJ_per_K2_per_mol_of_atoms": 1.55, "density_g_per_cm3": 4.98, "volume_Å3_per_atom": 34.89, "magnetic_order": "antiferromagnetic", "kind_of_order_is_decided_in_this_method": true, "net_moment_μB_per_formula_unit": 0.0, "dimensions_of_bonding": 3, "is_polar": true, "nearest_neighbours_Å": {"Eu–Y": 3.62, "Y–Y": 3.62}, "neighbours": {"Eu": "10 Y at 3.62 to 3.71 Å and 2 Eu at 3.69 Å [anticuboctahedron]", "Y1": "8 Y (4 at 3.62, 2 at 3.66 and 2 at 3.69 Å) and 4 Eu (2 at 3.70 and 2 at 3.71 Å) [anticuboctahedron]", "Y2": "9 Y at 3.62 to 3.70 Å and 3 Eu (1 at 3.62 and 2 at 3.66 Å) [anticuboctahedron]"}, "lowest_mixture_of_other_formulas": [{"formula": "Y", "share_of_atoms": 0.75}, {"formula": "Eu", "share_of_atoms": 0.25}], "energy_above_that_mixture_meV_per_atom": 26}, "notes_on_the_results": {"notes": ["The formation energy is relative to distorted bcc Eu (antiferromagnetic in r²SCAN) and hcp Y (ferromagnetic in r²SCAN, unlike the real metal; the moments lower that metal by about 40 meV per Y atom).", "Learned potentials relaxed some other structures of this formula and put them higher, and DFT didn't calculate them, so one may still be lower. The nearest are in space groups P6_3/mmc, I4/mmm and Pm-3m, and are estimated to lie about 15, 65 and 70 meV per atom higher.", "The relaxed crystal is itself among the listed phases, one from Alexandria.", "In its magnetic order, a distortion shifts atoms by up to 0.03 Å, which is averaged out in the structure that is given."]}, "run_times": {"relaxation_and_ground_state": ["The learned potential PET-OMat, first guess at the structure, which DFT may not use (4 atoms): 10 s on 4 vCPUs (AMD EPYC).", "r²SCAN single point, 15 runs (spin-polarised): from 20 s (4 atoms, 240 k-points, light settings) to 1.7 min (8 atoms, 120 k-points, light settings) on 4 vCPUs (Intel Xeon), summing to 14 min.", "r²SCAN single point (8 atoms, 768 k-points, spin-polarised): 77 s on 16 vCPUs (AMD EPYC).", "r²SCAN relaxation, 4 runs (spin-polarised): from 15 s (4 atoms, 300 k-points, 3 steps) to 69 s (4 atoms, 1,536 k-points, 4 steps) on 16 vCPUs (Intel Xeon), summing to 2.8 min.", "r²SCAN single point with band energies (8 atoms, 768 k-points, bands at 236 k-points, spin-polarised): 2.4 min on 16 vCPUs (Intel Xeon).", "Together these used 2.7 vCPU-hours."]}}